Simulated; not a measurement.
{"formula": "C30H24F8N4O8", "space_group": "P-1", "property": "electric field gradients and quadrupole couplings", "method": {"name": "r²SCAN+rVV10", "program": "dft", "known_error": "In our tests on 74 crystals, 83 quadrupole couplings of various elements lay typically 10% from the measured ones, and within 25% four times in five, though small ones can be far off."}, "notes": ["The gradients are for atoms at rest. Vzz is the tensor's principal value of largest size. A coupling is the size of eQVzz/h, for the isotope's tabulated quadrupole moment Q (Stone, IAEA, INDC(NDS)-0833, 2021). A site's number counts its element's sites in the structure's order.", "Our tests had no ²H, and no ¹⁴N in a molecule. Where water or a CH₃, NH₃ or NH₄ group turns, a measured coupling is an average, and can be far smaller.", "The remaining notes are on the crystal's structure and ground state.", "The gap in r²SCAN+rVV10 is typically 20 to 30% too narrow, by our tests."], "caution": "Some of these results are doubtful; see the notes after them.", "values": {"sites": {"C1": {"Vzz_1e21_V_per_m2": 1.39, "asymmetry": 0.02}, "C2": {"Vzz_1e21_V_per_m2": 3.22, "asymmetry": 0.21}, "C3": {"Vzz_1e21_V_per_m2": 4.08, "asymmetry": 0.67}, "C4": {"Vzz_1e21_V_per_m2": -3.38, "asymmetry": 0.76}, "C5": {"Vzz_1e21_V_per_m2": 3.95, "asymmetry": 0.7}, "C6": {"Vzz_1e21_V_per_m2": 1.68, "asymmetry": 0.5}, "C7": {"Vzz_1e21_V_per_m2": -3.25, "asymmetry": 0.81}, "C8": {"Vzz_1e21_V_per_m2": 2.9, "asymmetry": 0.83}, "C9": {"Vzz_1e21_V_per_m2": 1.81, "asymmetry": 0.55}, "C10": {"Vzz_1e21_V_per_m2": 3.23, "asymmetry": 0.08}, "C11": {"Vzz_1e21_V_per_m2": 3.05, "asymmetry": 0.5}, "C12": {"Vzz_1e21_V_per_m2": 3.9, "asymmetry": 0.74}, "C13": {"Vzz_1e21_V_per_m2": 1.4, "asymmetry": 0.06}, "C14": {"Vzz_1e21_V_per_m2": 3.95, "asymmetry": 0.73}, "C15": {"Vzz_1e21_V_per_m2": 3.57, "asymmetry": 0.21}, "H1": {"Vzz_1e21_V_per_m2": 2.74, "asymmetry": 0.09, "isotope": "2H", "quadrupole_coupling_size_MHz": 0.189, "highest_NQR_line_MHz": 0.146}, "H2": {"Vzz_1e21_V_per_m2": 2.54, "asymmetry": 0.17, "isotope": "2H", "quadrupole_coupling_size_MHz": 0.175, "highest_NQR_line_MHz": 0.139}, "H3": {"Vzz_1e21_V_per_m2": 2.87, "asymmetry": 0.09, "isotope": "2H", "quadrupole_coupling_size_MHz": 0.198, "highest_NQR_line_MHz": 0.153}, "H4": {"Vzz_1e21_V_per_m2": 2.84, "asymmetry": 0.08, "isotope": "2H", "quadrupole_coupling_size_MHz": 0.196, "highest_NQR_line_MHz": 0.151}, "H5": {"Vzz_1e21_V_per_m2": 0.63, "asymmetry": 0.2, "isotope": "2H", "quadrupole_coupling_size_MHz": 0.044, "highest_NQR_line_MHz": 0.035}, "H6": {"Vzz_1e21_V_per_m2": 2.74, "asymmetry": 0.06, "isotope": "2H", "quadrupole_coupling_size_MHz": 0.19, "highest_NQR_line_MHz": 0.145}, "H7": {"Vzz_1e21_V_per_m2": 2.85, "asymmetry": 0.09, "isotope": "2H", "quadrupole_coupling_size_MHz": 0.197, "highest_NQR_line_MHz": 0.152}, "H8": {"Vzz_1e21_V_per_m2": 2.74, "asymmetry": 0.07, "isotope": "2H", "quadrupole_coupling_size_MHz": 0.189, "highest_NQR_line_MHz": 0.145}, "H9": {"Vzz_1e21_V_per_m2": 2.73, "asymmetry": 0.07, "isotope": "2H", "quadrupole_coupling_size_MHz": 0.189, "highest_NQR_line_MHz": 0.145}, "H10": {"Vzz_1e21_V_per_m2": 2.79, "asymmetry": 0.09, "isotope": "2H", "quadrupole_coupling_size_MHz": 0.193, "highest_NQR_line_MHz": 0.149}, "H11": {"Vzz_1e21_V_per_m2": 2.69, "asymmetry": 0.07, "isotope": "2H", "quadrupole_coupling_size_MHz": 0.186, "highest_NQR_line_MHz": 0.143}, "H12": {"Vzz_1e21_V_per_m2": 2.68, "asymmetry": 0.1, "isotope": "2H", "quadrupole_coupling_size_MHz": 0.186, "highest_NQR_line_MHz": 0.144}, "O1": {"Vzz_1e21_V_per_m2": -13.3, "asymmetry": 0.37, "isotope": "17O", "quadrupole_coupling_size_MHz": 8.22, "highest_NQR_line_MHz": 2.41}, "O2": {"Vzz_1e21_V_per_m2": 10.7, "asymmetry": 0.98, "isotope": "17O", "quadrupole_coupling_size_MHz": 6.62, "highest_NQR_line_MHz": 1.76}, "O3": {"Vzz_1e21_V_per_m2": 11.7, "asymmetry": 0.31, "isotope": "17O", "quadrupole_coupling_size_MHz": 7.22, "highest_NQR_line_MHz": 2.13}, "O4": {"Vzz_1e21_V_per_m2": -15.0, "asymmetry": 0.07, "isotope": "17O", "quadrupole_coupling_size_MHz": 9.3, "highest_NQR_line_MHz": 2.79}, "N1": {"Vzz_1e21_V_per_m2": 2.96, "asymmetry": 0.98, "isotope": "14N", "quadrupole_coupling_size_MHz": 1.46, "highest_NQR_line_MHz": 1.46}, "N2": {"Vzz_1e21_V_per_m2": -8.77, "asymmetry": 0.04, "Vzz_axis": "at 89° to its shortest bond (to C)", "isotope": "14N", "quadrupole_coupling_size_MHz": 4.33, "highest_NQR_line_MHz": 3.29}, "F1": {"Vzz_1e21_V_per_m2": 28.6, "asymmetry": 0.18}, "F2": {"Vzz_1e21_V_per_m2": 28.6, "asymmetry": 0.17}, "F3": {"Vzz_1e21_V_per_m2": 28.8, "asymmetry": 0.19}, "F4": {"Vzz_1e21_V_per_m2": 28.4, "asymmetry": 0.2}}}, "structure": {"cell": {"a": 8.537, "b": 9.768, "c": 9.747, "alpha": 95.12, "beta": 102.53, "gamma": 116.37}, "sites": [["C", "2i", 0.0286, 0.3841, 0.4265], ["C", "2i", 0.0617, 0.264, 0.3474], ["C", "2i", 0.0677, 0.5481, 0.6465], ["C", "2i", 0.0766, 0.832, 0.1592], ["C", "2i", 0.095, 0.4351, 0.5754], ["C", "2i", 0.1573, 0.741, 0.1402], ["C", "2i", 0.2234, 0.9084, 0.4068], ["C", "2i", 0.2777, 0.7309, 0.2604], ["C", "2i", 0.3069, 0.8185, 0.3967], ["C", "2i", 0.341, 0.5638, 0.1064], ["C", "2i", 0.3896, 0.19, 0.1651], ["C", "2i", 0.3806, 0.047, 0.9295], ["C", "2i", 0.4486, 0.0959, 0.0786], ["C", "2i", 0.4301, 0.9533, 0.854], ["C", "2i", 0.4664, 0.6225, 0.3742], ["H", "2i", 0.0158, 0.1563, 0.9283], ["H", "2i", 0.0603, 0.9919, 0.3065], ["H", "2i", 0.1271, 0.6782, 0.0326], ["H", "2i", 0.2398, 0.9769, 0.5072], ["H", "2i", 0.1699, 0.2196, 0.1725], ["H", "2i", 0.2019, 0.4692, 0.0575], ["H", "2i", 0.3946, 0.8157, 0.4934], ["H", "2i", 0.3754, 0.6449, 0.0341], ["H", "2i", 0.3959, 0.6026, 0.457], ["H", "2i", 0.4337, 0.5144, 0.1199], ["H", "2i", 0.3984, 0.2756, 0.5807], ["H", "2i", 0.5176, 0.4794, 0.6561], ["O", "2i", 0.0539, 0.1514, 0.4006], ["O", "2i", 0.0967, 0.293, 0.2294], ["O", "2i", 0.2222, 0.1587, 0.1067], ["O", "2i", 0.5082, 0.7185, 0.7217], ["N", "2i", 0.1107, 0.9148, 0.2903], ["N", "2i", 0.3603, 0.6438, 0.2471], ["F", "2i", 0.14, 0.592, 0.7895], ["F", "2i", 0.1885, 0.3766, 0.655], ["F", "2i", 0.2709, 0.094, 0.8531], ["F", "2i", 0.3625, 0.9165, 0.7112]], "relaxed_in": "r²SCAN+rVV10", "starting_structure": "a measured one from the Crystallography Open Database"}, "ground_state": {"method": "r²SCAN+rVV10", "program": "dft", "energy_above_hull_meV_per_atom": 292, "magnetic_order": "none"}, "notes_on_the_results": {"notes": ["By Löwdin's projections, N1's p orbital along the axis of Vzz holds 1.18 electrons, and the two across it 1.39 each on average; N2's p orbital along the axis of Vzz holds 1.56 electrons, and the two across it 1.17 each on average. These counts move charge from anions to cations, so they compare only between sites with like neighbours, and to about 0.03 electron. In our tests such counts followed large changes of a gradient, but not always those of about 10%.", "Where the asymmetry is near 1, Vzz's sign and axis say little.", "The remaining notes are on the crystal's structure and ground state.", "The crystal's relaxation moved far from the starting structure.", "Its volume ends 11% smaller than in the measured structure from which it began. The calculation leaves out thermal and zero-point expansion."]}, "run_times": {"this_property": ["r²SCAN+rVV10 single point with electric field gradients (74 atoms, 72 k-points): 24 s on 16 vCPUs (AMD EPYC).", "r²SCAN+rVV10 single point (74 atoms, 72 k-points): 94 s on 16 vCPUs (Intel Xeon).", "Together these used 31 vCPU-minutes."]}}